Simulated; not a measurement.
{"formula": "La4PTe2Se", "space_group": "P2/m", "property": "Bader charges", "method": {"name": "r²SCAN+rVV10, with Bader's analysis of the density", "program": "our DFT code", "known_error": "In our tests on over 100 crystals, our DFT code's and VASP's mean charges of an element differed by 0.01 e in the median, and by about 0.3 e at most, in perchlorates, where our DFT code's match a calculation with all the electrons."}, "notes": ["A Bader charge is not an oxidation state: in a salt it's usually smaller, and in an alloy it also counts how the atoms share the space.", "Our own script averages the atoms' charges, and gives any maximum of the density on a bond between two like atoms of a non-metal or metalloid to those atoms.", "Electrons between the atoms, as in an electride, count as an atom's unless the density has a maximum there.", "The values leave out spin–orbit coupling."], "values": {"mean_charges_e": {"La": 1.55, "P": -1.96, "Te": -1.36, "Se": -1.52}, "mean_basin_volumes_Å3": {"La": 23.9, "P": 32.8, "Te": 42.1, "Se": 33.2}}, "structure": {"cell": {"a": 7.608, "b": 4.37, "c": 7.803, "beta": 108.74}, "sites": [["La", "2m", 0.2496, 0, 0.7792], ["La", "2n", 0.2299, 0.5, 0.2166], ["P", "1a", 0, 0, 0], ["Te", "1f", 0, 0.5, 0.5], ["Te", "1g", 0.5, 0, 0.5], ["Se", "1e", 0.5, 0.5, 0]], "relaxed_in": "r²SCAN+rVV10", "starting_structure": "a calculated one from the Alexandria database"}, "ground_state": {"method": "r²SCAN+rVV10", "program": "our DFT code", "energy_above_hull_meV_per_atom": 0, "magnetic_order": "none"}, "run_times": {"this_property": ["Our DFT code, r²SCAN+rVV10 single point with Bader charges (8 atoms, 384 k-points): 22 s on 16 vCPUs (AMD EPYC)."]}}